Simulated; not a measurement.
{"material": "amorphous Ho₂O₃ on GaN", "family": "amorphous insulators on GaN and silicon carbide", "design": {"channel": "GaN", "host": "Ho", "guest": null, "share": 0.1, "nitrogen": 0}, "what": "one periodic stack of amorphous Ho₂O₃ and GaN(0001), with two interfaces", "formula": "Ga120Ho40H18N120O69", "method": "Quenched from the melt with the learned potential PET-MAD, and partly relaxed in r²SCAN (our DFT code) with the channel's inner planes held. The barriers use this stack's line-up, HSE06 edges for the channel, and dielectric-dependent PBE0 edges for the vibrating glass. The channel is two mirrored halves, whose backs are capped with hydrogen and face each other across a gap.", "check_against_measurements": {"summary": "Barriers for holes were compared with 18 photoemission values from three groups, mostly of simple oxides on GaN. A change of insulator within one group's values was 0.63 eV off, against 1.03 eV for predicting no change, but among the metal oxides alone it was hardly better than predicting no change. Barriers for electrons failed the same check (1.6 eV off, no better than no change), and oxynitrides, the interface's own dipole and the other properties are unchecked.", "properties": {"barrier for holes": {"bar": "missed, with an error in a change of 0.63 eV, where 0.5 was allowed and predicting no change gives 1.03", "least_change_taken_as_resolved": "0.65 eV"}}, "failed": {"barrier for electrons": "an error in a change of 1.63 eV, against a bar of 0.50 and 1.60 for predicting no change"}}, "known_limit": "Against 12 measured cases on GaN and SiC, ten of this method's conduction edges were within about 0.8 eV, as often high as low. MgO's was about 3 eV too low, and that of an oxide of Al and Ti 1.5 eV too high. So a change in the barrier for electrons between insulators was no better than predicting none. Where our DFT code holds a lanthanide's 4f shell in the core, it uses pslibrary's PAW files with an added f projector. That projector was set by agreement with VASP, so a repeat in VASP isn't wholly independent.", "caveats": ["The learned potential treated Ho as Y. DFT has Ho with its 4f shell in the core, so the edges leave out any 4f levels.", "By our own rule, a cell is partly crystallised if its cations' strongest Bragg peak is over half a perfect crystal's. Glassy ones have 0.15 to 0.4 of it, and some lie between.", "The hybrid's gaps of these glasses can miss those of real films by about 2 eV either way. Silica's is 9.9 eV against a measured 8.9 (Afanas'ev and Stesmans, 2000), and MgO's barriers on GaN are 2.3 eV for holes and 0.1 for electrons, against a measured 1.2 and 2.8 (Supardan and colleagues, 2019)."], "quench_ps": 13.8, "partly_crystallised": false, "strongest_bragg_peak_of_the_cations": 0.349, "barriers_ev": {"electrons": 0.547, "holes": 1.543}, "r2scan_gap_at_one_k_point_ev": 2.206, "largest_force_left_ev_angstrom": 0.04, "structure_from_learned_potential": {"lattice_angstrom": [[9.567, 5.524, 0.0], [-9.567, 5.524, 0.0], [0.0, 0.0, 45.836]], "sites_fractional": [["Ga", 0.0029, 0.4959, 0.615], ["Ga", 0.1669, 0.833, 0.6126], ["Ga", 0.995, 0.9993, 0.6134], ["Ga", 0.1689, 0.3295, 0.611], ["Ga", 0.3323, 0.6626, 0.6125], ["Ga", 0.3354, 0.1585, 0.611], ["Ga", 0.4985, 0.4965, 0.6122], ["Ga", 0.6632, 0.8239, 0.611], ["Ga", 0.503, 0.9914, 0.6134], ["Ga", 0.6655, 0.3297, 0.6034], ["Ga", 0.8307, 0.6607, 0.6147], ["Ga", 0.8347, 0.1655, 0.6128], ["N", 0.1636, 0.6631, 0.5992], ["N", 0.337, 0.9936, 0.5979], ["N", 0.167, 0.1596, 0.5983], ["N", 0.3333, 0.4974, 0.5975], ["N", 0.4986, 0.8267, 0.5974], ["N", 0.4989, 0.3304, 0.5969], ["N", 0.6678, 0.6586, 0.5979], ["N", 0.8289, 0.9967, 0.598], ["N", 0.667, 0.163, 0.5979], ["N", 0.8361, 0.4971, 0.5992], ["N", 0.9963, 0.8303, 0.5996], ["N", 0.0012, 0.3318, 0.5984], ["Ga", 0.1665, 0.6662, 0.5563], ["Ga", 0.3339, 0.9986, 0.5556], ["Ga", 0.166, 0.1652, 0.5557], ["Ga", 0.3334, 0.5003, 0.5554], ["Ga", 0.4995, 0.8322, 0.5555], ["Ga", 0.4979, 0.3335, 0.5542], ["Ga", 0.6673, 0.6656, 0.5556], ["Ga", 0.833, 0.9995, 0.5557], ["Ga", 0.6665, 0.1636, 0.5547], ["Ga", 0.8366, 0.5025, 0.5553], ["Ga", 0.9995, 0.8333, 0.5565], ["Ga", 0.0001, 0.3335, 0.5559], ["N", 0.0, 0.5, 0.5415], ["N", 0.1667, 0.8333, 0.5415], ["N", 0.0, 0.0, 0.5415], ["N", 0.1667, 0.3333, 0.5415], ["N", 0.3333, 0.6667, 0.5415], ["N", 0.3333, 0.1667, 0.5415], ["N", 0.5, 0.5, 0.5415], ["N", 0.6667, 0.8333, 0.5415], ["N", 0.5, 0.0, 0.5415], ["N", 0.6667, 0.3333, 0.5415], ["N", 0.8333, 0.6667, 0.5415], ["N", 0.8333, 0.1667, 0.5415], ["Ga", 0.0, 0.5, 0.4988], ["Ga", 0.1667, 0.8333, 0.4988], ["Ga", 0.0, 0.0, 0.4988], ["Ga", 0.1667, 0.3333, 0.4988], ["Ga", 0.3333, 0.6667, 0.4988], ["Ga", 0.3333, 0.1667, 0.4988], ["Ga", 0.5, 0.5, 0.4988], ["Ga", 0.6667, 0.8333, 0.4988], ["Ga", 0.5, 0.0, 0.4988], ["Ga", 0.6667, 0.3333, 0.4988], ["Ga", 0.8333, 0.6667, 0.4988], ["Ga", 0.8333, 0.1667, 0.4988], ["N", 0.1667, 0.6667, 0.4848], ["N", 0.3333, 1.0, 0.4848], ["N", 0.1667, 0.1667, 0.4848], ["N", 0.3333, 0.5, 0.4848], ["N", 0.5, 0.8333, 0.4848], ["N", 0.5, 0.3333, 0.4848], ["N", 0.6667, 0.6667, 0.4848], ["N", 0.8333, 1.0, 0.4848], ["N", 0.6667, 0.1667, 0.4848], ["N", 0.8333, 0.5, 0.4848], ["N", 0.0, 0.8333, 0.4848], ["N", 1.0, 0.3333, 0.4848], ["Ga", 0.1667, 0.6667, 0.4421], ["Ga", 0.3333, 1.0, 0.4421], ["Ga", 0.1667, 0.1667, 0.4421], ["Ga", 0.3333, 0.5, 0.4421], ["Ga", 0.5, 0.8333, 0.4421], ["Ga", 0.5, 0.3333, 0.4421], ["Ga", 0.6667, 0.6667, 0.4421], ["Ga", 0.8333, 1.0, 0.4421], ["Ga", 0.6667, 0.1667, 0.4421], ["Ga", 0.8333, 0.5, 0.4421], ["Ga", 0.0, 0.8333, 0.4421], ["Ga", 1.0, 0.3333, 0.4421], ["N", 0.0, 0.5, 0.4282], ["N", 0.1667, 0.8333, 0.4282], ["N", 0.0, 0.0, 0.4282], ["N", 0.1667, 0.3333, 0.4282], ["N", 0.3333, 0.6667, 0.4282], ["N", 0.3333, 0.1667, 0.4282], ["N", 0.5, 0.5, 0.4282], ["N", 0.6667, 0.8333, 0.4282], ["N", 0.5, 0.0, 0.4282], ["N", 0.6667, 0.3333, 0.4282], ["N", 0.8333, 0.6667, 0.4282], ["N", 0.8333, 0.1667, 0.4282], ["Ga", 0.0, 0.5, 0.3855], ["Ga", 0.1667, 0.8333, 0.3855], ["Ga", 0.0, 0.0, 0.3855], ["Ga", 0.1667, 0.3333, 0.3855], ["Ga", 0.3333, 0.6667, 0.3855], ["Ga", 0.3333, 0.1667, 0.3855], ["Ga", 0.5, 0.5, 0.3855], ["Ga", 0.6667, 0.8333, 0.3855], ["Ga", 0.5, 0.0, 0.3855], ["Ga", 0.6667, 0.3333, 0.3855], ["Ga", 0.8333, 0.6667, 0.3855], ["Ga", 0.8333, 0.1667, 0.3855], ["N", 0.1667, 0.6667, 0.3715], ["N", 0.3333, 1.0, 0.3715], ["N", 0.1667, 0.1667, 0.3715], ["N", 0.3333, 0.5, 0.3715], ["N", 0.5, 0.8333, 0.3715], ["N", 0.5, 0.3333, 0.3715], ["N", 0.6667, 0.6667, 0.3715], ["N", 0.8333, 1.0, 0.3715], ["N", 0.6667, 0.1667, 0.3715], ["N", 0.8333, 0.5, 0.3715], ["N", 0.0, 0.8333, 0.3715], ["N", 1.0, 0.3333, 0.3715], ["H", 0.3333, 1.0, 0.3493], ["H", 0.1667, 0.1667, 0.3493], ["H", 0.3333, 0.5, 0.3493], ["H", 0.5, 0.8333, 0.3493], ["H", 0.6667, 0.6667, 0.3493], ["H", 0.6667, 0.1667, 0.3493], ["H", 0.8333, 0.5, 0.3493], ["H", 0.0, 0.8333, 0.3493], ["H", 1.0, 0.3333, 0.3493], ["Ga", 0.0023, 0.5048, 0.9995], ["Ga", 0.1708, 0.8396, 0.001], ["Ga", 0.0031, 0.0073, 0.9989], ["Ga", 0.1736, 0.34, 0.0013], ["Ga", 0.3357, 0.6711, 0.0013], ["Ga", 0.3382, 0.1734, 0.9999], ["Ga", 0.506, 0.5058, 0.9997], ["Ga", 0.6685, 0.8392, 0.9996], ["Ga", 0.5033, 0.0043, 0.9984], ["Ga", 0.6706, 0.339, 0.9989], ["Ga", 0.8356, 0.6732, 0.0015], ["Ga", 0.8365, 0.1733, 0.9995], ["N", 0.1677, 0.6707, 0.0143], ["N", 0.3387, 0.0061, 0.0137], ["N", 0.1708, 0.1712, 0.0142], ["N", 0.3399, 0.5063, 0.0146], ["N", 0.5027, 0.8391, 0.0141], ["N", 0.5048, 0.3388, 0.0137], ["N", 0.6689, 0.6733, 0.0143], ["N", 0.8361, 0.006, 0.0134], ["N", 0.6687, 0.171, 0.0131], ["N", 0.8351, 0.5044, 0.014], ["N", 0.004, 0.8412, 0.0141], ["N", 0.0034, 0.3385, 0.0137], ["Ga", 0.1665, 0.6668, 0.0567], ["Ga", 0.3347, 0.001, 0.0563], ["Ga", 0.1672, 0.1668, 0.0565], ["Ga", 0.3346, 0.5008, 0.0568], ["Ga", 0.5007, 0.8345, 0.0564], ["Ga", 0.5009, 0.3342, 0.0563], ["Ga", 0.6666, 0.6675, 0.0566], ["Ga", 0.8339, 0.0007, 0.0561], ["Ga", 0.6668, 0.1671, 0.056], ["Ga", 0.8333, 0.5001, 0.0564], ["Ga", 0.0007, 0.8348, 0.0566], ["Ga", 0.0002, 0.3339, 0.0564], ["N", 0.0, 0.5, 0.0706], ["N", 0.1667, 0.8333, 0.0706], ["N", 0.0, 0.0, 0.0706], ["N", 0.1667, 0.3333, 0.0706], ["N", 0.3333, 0.6667, 0.0706], ["N", 0.3333, 0.1667, 0.0706], ["N", 0.5, 0.5, 0.0706], ["N", 0.6667, 0.8333, 0.0706], ["N", 0.5, 0.0, 0.0706], ["N", 0.6667, 0.3333, 0.0706], ["N", 0.8333, 0.6667, 0.0706], ["N", 0.8333, 0.1667, 0.0706], ["Ga", 0.0, 0.5, 0.1133], ["Ga", 0.1667, 0.8333, 0.1133], ["Ga", 0.0, 0.0, 0.1133], ["Ga", 0.1667, 0.3333, 0.1133], ["Ga", 0.3333, 0.6667, 0.1133], ["Ga", 0.3333, 0.1667, 0.1133], ["Ga", 0.5, 0.5, 0.1133], ["Ga", 0.6667, 0.8333, 0.1133], ["Ga", 0.5, 0.0, 0.1133], ["Ga", 0.6667, 0.3333, 0.1133], ["Ga", 0.8333, 0.6667, 0.1133], ["Ga", 0.8333, 0.1667, 0.1133], ["N", 0.1667, 0.6667, 0.1273], ["N", 0.3333, 1.0, 0.1273], ["N", 0.1667, 0.1667, 0.1273], ["N", 0.3333, 0.5, 0.1273], ["N", 0.5, 0.8333, 0.1273], ["N", 0.5, 0.3333, 0.1273], ["N", 0.6667, 0.6667, 0.1273], ["N", 0.8333, 1.0, 0.1273], ["N", 0.6667, 0.1667, 0.1273], ["N", 0.8333, 0.5, 0.1273], ["N", 0.0, 0.8333, 0.1273], ["N", 1.0, 0.3333, 0.1273], ["Ga", 0.1667, 0.6667, 0.17], ["Ga", 0.3333, 1.0, 0.17], ["Ga", 0.1667, 0.1667, 0.17], ["Ga", 0.3333, 0.5, 0.17], ["Ga", 0.5, 0.8333, 0.17], ["Ga", 0.5, 0.3333, 0.17], ["Ga", 0.6667, 0.6667, 0.17], ["Ga", 0.8333, 1.0, 0.17], ["Ga", 0.6667, 0.1667, 0.17], ["Ga", 0.8333, 0.5, 0.17], ["Ga", 0.0, 0.8333, 0.17], ["Ga", 1.0, 0.3333, 0.17], ["N", 0.0, 0.5, 0.184], ["N", 0.1667, 0.8333, 0.184], ["N", 0.0, 0.0, 0.184], ["N", 0.1667, 0.3333, 0.184], ["N", 0.3333, 0.6667, 0.184], ["N", 0.3333, 0.1667, 0.184], ["N", 0.5, 0.5, 0.184], ["N", 0.6667, 0.8333, 0.184], ["N", 0.5, 0.0, 0.184], ["N", 0.6667, 0.3333, 0.184], ["N", 0.8333, 0.6667, 0.184], ["N", 0.8333, 0.1667, 0.184], ["Ga", 0.0, 0.5, 0.2267], ["Ga", 0.1667, 0.8333, 0.2267], ["Ga", 0.0, 0.0, 0.2267], ["Ga", 0.1667, 0.3333, 0.2267], ["Ga", 0.3333, 0.6667, 0.2267], ["Ga", 0.3333, 0.1667, 0.2267], ["Ga", 0.5, 0.5, 0.2267], ["Ga", 0.6667, 0.8333, 0.2267], ["Ga", 0.5, 0.0, 0.2267], ["Ga", 0.6667, 0.3333, 0.2267], ["Ga", 0.8333, 0.6667, 0.2267], ["Ga", 0.8333, 0.1667, 0.2267], ["N", 0.1667, 0.6667, 0.2406], ["N", 0.3333, 1.0, 0.2406], ["N", 0.1667, 0.1667, 0.2406], ["N", 0.3333, 0.5, 0.2406], ["N", 0.5, 0.8333, 0.2406], ["N", 0.5, 0.3333, 0.2406], ["N", 0.6667, 0.6667, 0.2406], ["N", 0.8333, 1.0, 0.2406], ["N", 0.6667, 0.1667, 0.2406], ["N", 0.8333, 0.5, 0.2406], ["N", 0.0, 0.8333, 0.2406], ["N", 1.0, 0.3333, 0.2406], ["H", 0.3333, 1.0, 0.2629], ["H", 0.1667, 0.1667, 0.2629], ["H", 0.3333, 0.5, 0.2629], ["H", 0.5, 0.8333, 0.2629], ["H", 0.6667, 0.6667, 0.2629], ["H", 0.6667, 0.1667, 0.2629], ["H", 0.8333, 0.5, 0.2629], ["H", 0.0, 0.8333, 0.2629], ["H", 1.0, 0.3333, 0.2629], ["O", 0.8409, 0.642, 0.6552], ["Ho", 0.6442, 0.5177, 0.8681], ["O", 0.386, 0.9346, 0.709], ["Ho", 0.0204, 0.309, 0.6801], ["O", 0.6129, 0.8259, 0.7107], ["Ho", 0.8582, 0.4936, 0.6872], ["O", 0.6763, 0.338, 0.8918], ["O", 0.8035, 0.8959, 0.7777], ["O", 0.6324, 0.6865, 0.8391], ["O", 0.8391, 0.1859, 0.9584], ["O", 0.1986, 0.3253, 0.7148], ["O", 0.3111, 0.6396, 0.7146], ["Ho", 0.0465, 0.7546, 0.7549], ["O", 0.506, 0.4988, 0.9037], ["O", 0.9702, 0.4149, 0.7181], ["O", 0.3507, 0.1684, 0.8962], ["Ho", 0.6793, 0.0085, 0.9306], ["Ho", 0.767, 0.9747, 0.6769], ["O", 0.9554, 0.8744, 0.8482], ["O", 0.0317, 0.6967, 0.7069], ["O", 0.5062, 0.9942, 0.9576], ["Ho", 0.7838, 0.2222, 0.7372], ["O", 0.4517, 0.2512, 0.7705], ["O", 0.1661, 0.8575, 0.9043], ["O", 0.3786, 0.1989, 0.7122], ["Ho", 0.9973, 0.7183, 0.8664], ["O", 0.3671, 0.6838, 0.8998], ["O", 0.8523, 0.1927, 0.901], ["Ho", 0.3464, 0.5207, 0.9339], ["O", 0.8154, 0.5714, 0.8381], ["O", 0.1841, 0.3861, 0.9017], ["O", 0.8846, 0.8706, 0.7148], ["O", 0.3303, 0.6625, 0.6524], ["Ho", 0.9717, 0.0475, 0.7467], ["Ho", 0.3525, 0.0505, 0.7466], ["Ho", 0.1627, 0.4767, 0.7432], ["O", 0.6747, 0.3407, 0.9581], ["O", 0.5192, 0.5116, 0.959], ["Ho", 0.8354, 0.7592, 0.8112], ["O", 0.6542, 0.7927, 0.6504], ["Ho", 0.9884, 0.8374, 0.6765], ["Ho", 0.6943, 0.6996, 0.9318], ["O", 0.0775, 0.1871, 0.8416], ["O", 0.9902, 0.5106, 0.9594], ["O", 0.7349, 0.0363, 0.8452], ["O", 0.1727, 0.3165, 0.6506], ["Ho", 0.4897, 0.6477, 0.6792], ["O", 0.3485, 0.1806, 0.9595], ["Ho", 0.3411, 0.8276, 0.933], ["Ho", 0.8913, 0.4927, 0.804], ["Ho", 0.1652, 0.5431, 0.8747], ["O", 0.0765, 0.5218, 0.7817], ["O", 0.3319, 0.6729, 0.9612], ["Ho", 0.7047, 0.0172, 0.7979], ["O", 0.3731, 0.167, 0.6501], ["O", 0.039, 0.7393, 0.8048], ["O", 0.712, 0.8701, 0.8984], ["Ho", 0.1811, 0.0317, 0.9328], ["O", 0.8153, 0.6254, 0.7685], ["O", 0.9085, 0.1902, 0.7756], ["O", 0.9922, 0.5416, 0.8993], ["O", 0.8439, 0.1725, 0.6526], ["Ho", 0.0295, 0.2144, 0.9334], ["O", 0.4828, 0.4793, 0.6517], ["O", 0.2667, 0.4853, 0.8399], ["O", 0.5079, 0.6534, 0.765], ["O", 0.5395, 0.9945, 0.6522], ["Ho", 0.6966, 0.7071, 0.7396], ["O", 0.7081, 0.268, 0.8143], ["Ho", 0.9946, 0.6831, 0.9355], ["O", 0.6917, 0.2808, 0.7007], ["O", 0.6705, 0.8479, 0.9592], ["Ho", 0.4981, 0.2356, 0.8136], ["Ho", 0.0872, 0.337, 0.8104], ["O", 0.9657, 0.9937, 0.6534], ["Ho", 0.9111, 0.0193, 0.8693], ["O", 0.1768, 0.848, 0.9602], ["Ho", 0.495, 0.1187, 0.6808], ["Ho", 0.8359, 0.3594, 0.929], ["Ho", 0.3409, 0.9879, 0.8736], ["Ho", 0.3291, 0.302, 0.6761], ["O", 0.2745, 0.8254, 0.7628], ["O", 0.5053, 0.9688, 0.8944], ["O", 0.8319, 0.6712, 0.9004], ["Ho", 0.2591, 0.2884, 0.8703], ["O", 0.0796, 0.1025, 0.9005], ["O", 0.8396, 0.6909, 0.9616], ["O", 0.1683, 0.8487, 0.6526], ["O", 0.0175, 0.0345, 0.9589], ["Ho", 0.2379, 0.7438, 0.6828], ["Ho", 0.546, 0.8182, 0.8663], ["Ho", 0.4445, 0.5791, 0.8103], ["O", 0.5439, 0.5257, 0.7128], ["O", 0.46, 0.3775, 0.8391], ["Ho", 0.5104, 0.3226, 0.9299], ["O", 0.5925, 0.0422, 0.7599], ["O", 0.0002, 0.4837, 0.656], ["Ho", 0.2674, 0.8016, 0.8106], ["O", 0.1904, 0.3558, 0.9615], ["O", 0.881, 0.1295, 0.7128], ["O", 0.3673, 0.0218, 0.8264], ["O", 0.2136, 0.753, 0.8561], ["Ho", 0.4612, 0.8186, 0.7422], ["O", 0.1293, 0.9807, 0.7526], ["Ho", 0.394, 0.375, 0.7434], ["O", 0.4718, 0.801, 0.8163], ["O", 0.2609, 0.4005, 0.7778], ["O", 0.9745, 0.4132, 0.8406], ["Ho", 0.7784, 0.2535, 0.8607]]}, "structure_after_r2scan": {"lattice_angstrom": [[9.567, 5.524, 0.0], [-9.567, 5.524, 0.0], [0.0, 0.0, 45.836]], "sites_fractional": [["Ga", 0.999, 0.4914, 0.614], ["Ga", 0.1633, 0.8308, 0.6118], ["Ga", 0.9953, 0.9972, 0.6142], ["Ga", 0.1672, 0.3272, 0.611], ["Ga", 0.331, 0.6608, 0.6126], ["Ga", 0.3364, 0.1596, 0.6121], ["Ga", 0.4976, 0.4973, 0.6128], ["Ga", 0.6627, 0.8253, 0.6124], ["Ga", 0.4928, 0.9876, 0.6145], ["Ga", 0.6639, 0.3289, 0.6042], ["Ga", 0.8301, 0.6592, 0.615], ["Ga", 0.8308, 0.16, 0.6141], ["N", 0.1621, 0.6609, 0.5991], ["N", 0.3327, 0.9939, 0.5978], ["N", 0.1669, 0.1581, 0.5987], ["N", 0.3318, 0.4959, 0.5977], ["N", 0.4978, 0.8277, 0.5981], ["N", 0.4982, 0.3316, 0.5972], ["N", 0.6668, 0.6598, 0.5988], ["N", 0.8294, 0.9951, 0.5986], ["N", 0.6622, 0.1591, 0.5996], ["N", 0.8341, 0.496, 0.5988], ["N", 0.9938, 0.8284, 0.5993], ["N", 0.9974, 0.3259, 0.5985], ["Ga", 0.1664, 0.666, 0.5562], ["Ga", 0.3335, 0.9991, 0.5557], ["Ga", 0.1661, 0.1647, 0.556], ["Ga", 0.3332, 0.5001, 0.5555], ["Ga", 0.4998, 0.8326, 0.5559], ["Ga", 0.4978, 0.3337, 0.5546], ["Ga", 0.6671, 0.666, 0.5562], ["Ga", 0.8331, 0.9992, 0.5562], ["Ga", 0.6661, 0.1629, 0.5555], ["Ga", 0.836, 0.5024, 0.5553], ["Ga", 0.9989, 0.8332, 0.5565], ["Ga", 0.9996, 0.3324, 0.556], ["N", 0.0, 0.5, 0.5415], ["N", 0.1667, 0.8333, 0.5415], ["N", 0.0, 0.0, 0.5415], ["N", 0.1667, 0.3333, 0.5415], ["N", 0.3333, 0.6667, 0.5415], ["N", 0.3333, 0.1667, 0.5415], ["N", 0.5, 0.5, 0.5415], ["N", 0.6667, 0.8333, 0.5415], ["N", 0.5, 0.0, 0.5415], ["N", 0.6667, 0.3333, 0.5415], ["N", 0.8333, 0.6667, 0.5415], ["N", 0.8333, 0.1667, 0.5415], ["Ga", 0.0, 0.5, 0.4988], ["Ga", 0.1667, 0.8333, 0.4988], ["Ga", 0.0, 0.0, 0.4988], ["Ga", 0.1667, 0.3333, 0.4988], ["Ga", 0.3333, 0.6667, 0.4988], ["Ga", 0.3333, 0.1667, 0.4988], ["Ga", 0.5, 0.5, 0.4988], ["Ga", 0.6667, 0.8333, 0.4988], ["Ga", 0.5, 0.0, 0.4988], ["Ga", 0.6667, 0.3333, 0.4988], ["Ga", 0.8333, 0.6667, 0.4988], ["Ga", 0.8333, 0.1667, 0.4988], ["N", 0.1667, 0.6667, 0.4848], ["N", 0.3333, 1.0, 0.4848], ["N", 0.1667, 0.1667, 0.4848], ["N", 0.3333, 0.5, 0.4848], ["N", 0.5, 0.8333, 0.4848], ["N", 0.5, 0.3333, 0.4848], ["N", 0.6667, 0.6667, 0.4848], ["N", 0.8333, 1.0, 0.4848], ["N", 0.6667, 0.1667, 0.4848], ["N", 0.8333, 0.5, 0.4848], ["N", 0.0, 0.8333, 0.4848], ["N", 1.0, 0.3333, 0.4848], ["Ga", 0.1667, 0.6667, 0.4421], ["Ga", 0.3333, 1.0, 0.4421], ["Ga", 0.1667, 0.1667, 0.4421], ["Ga", 0.3333, 0.5, 0.4421], ["Ga", 0.5, 0.8333, 0.4421], ["Ga", 0.5, 0.3333, 0.4421], ["Ga", 0.6667, 0.6667, 0.4421], ["Ga", 0.8333, 1.0, 0.4421], ["Ga", 0.6667, 0.1667, 0.4421], ["Ga", 0.8333, 0.5, 0.4421], ["Ga", 0.0, 0.8333, 0.4421], ["Ga", 1.0, 0.3333, 0.4421], ["N", 0.0, 0.5, 0.4282], ["N", 0.1667, 0.8333, 0.4282], ["N", 0.0, 0.0, 0.4282], ["N", 0.1667, 0.3333, 0.4282], ["N", 0.3333, 0.6667, 0.4282], ["N", 0.3333, 0.1667, 0.4282], ["N", 0.5, 0.5, 0.4282], ["N", 0.6667, 0.8333, 0.4282], ["N", 0.5, 0.0, 0.4282], ["N", 0.6667, 0.3333, 0.4282], ["N", 0.8333, 0.6667, 0.4282], ["N", 0.8333, 0.1667, 0.4282], ["Ga", 0.0, 0.5, 0.3855], ["Ga", 0.1667, 0.8333, 0.3855], ["Ga", 0.0, 0.0, 0.3855], ["Ga", 0.1667, 0.3333, 0.3855], ["Ga", 0.3333, 0.6667, 0.3855], ["Ga", 0.3333, 0.1667, 0.3855], ["Ga", 0.5, 0.5, 0.3855], ["Ga", 0.6667, 0.8333, 0.3855], ["Ga", 0.5, 0.0, 0.3855], ["Ga", 0.6667, 0.3333, 0.3855], ["Ga", 0.8333, 0.6667, 0.3855], ["Ga", 0.8333, 0.1667, 0.3855], ["N", 0.1667, 0.6667, 0.3715], ["N", 0.3333, 1.0, 0.3715], ["N", 0.1667, 0.1667, 0.3715], ["N", 0.3333, 0.5, 0.3715], ["N", 0.5, 0.8333, 0.3715], ["N", 0.5, 0.3333, 0.3715], ["N", 0.6667, 0.6667, 0.3715], ["N", 0.8333, 1.0, 0.3715], ["N", 0.6667, 0.1667, 0.3715], ["N", 0.8333, 0.5, 0.3715], ["N", 0.0, 0.8333, 0.3715], ["N", 1.0, 0.3333, 0.3715], ["H", 0.3333, 1.0, 0.3493], ["H", 0.1667, 0.1667, 0.3493], ["H", 0.3333, 0.5, 0.3493], ["H", 0.5, 0.8333, 0.3493], ["H", 0.6667, 0.6667, 0.3493], ["H", 0.6667, 0.1667, 0.3493], ["H", 0.8333, 0.5, 0.3493], ["H", 0.0, 0.8333, 0.3493], ["H", 1.0, 0.3333, 0.3493], ["Ga", 0.0005, 0.5047, 0.9992], ["Ga", 0.1694, 0.8398, 0.0009], ["Ga", 0.0022, 0.0082, 0.9987], ["Ga", 0.1724, 0.34, 0.0005], ["Ga", 0.3345, 0.671, 0.001], ["Ga", 0.3373, 0.1734, 0.9997], ["Ga", 0.5044, 0.5057, 0.9995], ["Ga", 0.6674, 0.8391, 0.9994], ["Ga", 0.5021, 0.0036, 0.9985], ["Ga", 0.6694, 0.3389, 0.9984], ["Ga", 0.8342, 0.6731, 0.0012], ["Ga", 0.8355, 0.1735, 0.9991], ["N", 0.1665, 0.6707, 0.014], ["N", 0.3377, 0.0061, 0.0135], ["N", 0.1702, 0.1718, 0.0139], ["N", 0.3384, 0.506, 0.0143], ["N", 0.5015, 0.8386, 0.014], ["N", 0.5041, 0.3389, 0.0135], ["N", 0.6677, 0.6732, 0.0141], ["N", 0.8352, 0.0064, 0.0132], ["N", 0.6678, 0.1712, 0.0128], ["N", 0.8338, 0.5043, 0.0138], ["N", 0.0029, 0.8416, 0.0138], ["N", 0.0027, 0.3388, 0.0133], ["Ga", 0.1662, 0.6668, 0.0565], ["Ga", 0.3346, 0.0011, 0.0563], ["Ga", 0.1671, 0.167, 0.0563], ["Ga", 0.3343, 0.5007, 0.0566], ["Ga", 0.5006, 0.8344, 0.0564], ["Ga", 0.5009, 0.3342, 0.0562], ["Ga", 0.6664, 0.6675, 0.0565], ["Ga", 0.8337, 0.0009, 0.056], ["Ga", 0.6666, 0.1672, 0.0559], ["Ga", 0.8331, 0.5001, 0.0563], ["Ga", 0.0005, 0.8349, 0.0564], ["Ga", 0.0002, 0.334, 0.0562], ["N", 0.0, 0.5, 0.0706], ["N", 0.1667, 0.8333, 0.0706], ["N", 0.0, 0.0, 0.0706], ["N", 0.1667, 0.3333, 0.0706], ["N", 0.3333, 0.6667, 0.0706], ["N", 0.3333, 0.1667, 0.0706], ["N", 0.5, 0.5, 0.0706], ["N", 0.6667, 0.8333, 0.0706], ["N", 0.5, 0.0, 0.0706], ["N", 0.6667, 0.3333, 0.0706], ["N", 0.8333, 0.6667, 0.0706], ["N", 0.8333, 0.1667, 0.0706], ["Ga", 0.0, 0.5, 0.1133], ["Ga", 0.1667, 0.8333, 0.1133], ["Ga", 0.0, 0.0, 0.1133], ["Ga", 0.1667, 0.3333, 0.1133], ["Ga", 0.3333, 0.6667, 0.1133], ["Ga", 0.3333, 0.1667, 0.1133], ["Ga", 0.5, 0.5, 0.1133], ["Ga", 0.6667, 0.8333, 0.1133], ["Ga", 0.5, 0.0, 0.1133], ["Ga", 0.6667, 0.3333, 0.1133], ["Ga", 0.8333, 0.6667, 0.1133], ["Ga", 0.8333, 0.1667, 0.1133], ["N", 0.1667, 0.6667, 0.1273], ["N", 0.3333, 1.0, 0.1273], ["N", 0.1667, 0.1667, 0.1273], ["N", 0.3333, 0.5, 0.1273], ["N", 0.5, 0.8333, 0.1273], ["N", 0.5, 0.3333, 0.1273], ["N", 0.6667, 0.6667, 0.1273], ["N", 0.8333, 1.0, 0.1273], ["N", 0.6667, 0.1667, 0.1273], ["N", 0.8333, 0.5, 0.1273], ["N", 0.0, 0.8333, 0.1273], ["N", 1.0, 0.3333, 0.1273], ["Ga", 0.1667, 0.6667, 0.17], ["Ga", 0.3333, 1.0, 0.17], ["Ga", 0.1667, 0.1667, 0.17], ["Ga", 0.3333, 0.5, 0.17], ["Ga", 0.5, 0.8333, 0.17], ["Ga", 0.5, 0.3333, 0.17], ["Ga", 0.6667, 0.6667, 0.17], ["Ga", 0.8333, 1.0, 0.17], ["Ga", 0.6667, 0.1667, 0.17], ["Ga", 0.8333, 0.5, 0.17], ["Ga", 0.0, 0.8333, 0.17], ["Ga", 1.0, 0.3333, 0.17], ["N", 0.0, 0.5, 0.184], ["N", 0.1667, 0.8333, 0.184], ["N", 0.0, 0.0, 0.184], ["N", 0.1667, 0.3333, 0.184], ["N", 0.3333, 0.6667, 0.184], ["N", 0.3333, 0.1667, 0.184], ["N", 0.5, 0.5, 0.184], ["N", 0.6667, 0.8333, 0.184], ["N", 0.5, 0.0, 0.184], ["N", 0.6667, 0.3333, 0.184], ["N", 0.8333, 0.6667, 0.184], ["N", 0.8333, 0.1667, 0.184], ["Ga", 0.0, 0.5, 0.2267], ["Ga", 0.1667, 0.8333, 0.2267], ["Ga", 0.0, 0.0, 0.2267], ["Ga", 0.1667, 0.3333, 0.2267], ["Ga", 0.3333, 0.6667, 0.2267], ["Ga", 0.3333, 0.1667, 0.2267], ["Ga", 0.5, 0.5, 0.2267], ["Ga", 0.6667, 0.8333, 0.2267], ["Ga", 0.5, 0.0, 0.2267], ["Ga", 0.6667, 0.3333, 0.2267], ["Ga", 0.8333, 0.6667, 0.2267], ["Ga", 0.8333, 0.1667, 0.2267], ["N", 0.1667, 0.6667, 0.2406], ["N", 0.3333, 1.0, 0.2406], ["N", 0.1667, 0.1667, 0.2406], ["N", 0.3333, 0.5, 0.2406], ["N", 0.5, 0.8333, 0.2406], ["N", 0.5, 0.3333, 0.2406], ["N", 0.6667, 0.6667, 0.2406], ["N", 0.8333, 1.0, 0.2406], ["N", 0.6667, 0.1667, 0.2406], ["N", 0.8333, 0.5, 0.2406], ["N", 0.0, 0.8333, 0.2406], ["N", 1.0, 0.3333, 0.2406], ["H", 0.3333, 1.0, 0.2629], ["H", 0.1667, 0.1667, 0.2629], ["H", 0.3333, 0.5, 0.2629], ["H", 0.5, 0.8333, 0.2629], ["H", 0.6667, 0.6667, 0.2629], ["H", 0.6667, 0.1667, 0.2629], ["H", 0.8333, 0.5, 0.2629], ["H", 0.0, 0.8333, 0.2629], ["H", 1.0, 0.3333, 0.2629], ["O", 0.8426, 0.6399, 0.6555], ["Ho", 0.6411, 0.5159, 0.868], ["O", 0.4082, 0.9626, 0.7115], ["Ho", 0.0121, 0.2992, 0.6787], ["O", 0.6196, 0.8284, 0.712], ["Ho", 0.8739, 0.4968, 0.6878], ["O", 0.6745, 0.3399, 0.8913], ["O", 0.8078, 0.8833, 0.7777], ["O", 0.6333, 0.6896, 0.8384], ["O", 0.8367, 0.1865, 0.9579], ["O", 0.2091, 0.3449, 0.7139], ["O", 0.3249, 0.6659, 0.7128], ["Ho", 0.0434, 0.7546, 0.7547], ["O", 0.5109, 0.5076, 0.9042], ["O", 0.9862, 0.4173, 0.7137], ["O", 0.3459, 0.1716, 0.8967], ["Ho", 0.6769, 0.0092, 0.9308], ["Ho", 0.7869, 0.9663, 0.6812], ["O", 0.9576, 0.8768, 0.8477], ["O", 0.0419, 0.7011, 0.7077], ["O", 0.5027, 0.9905, 0.9577], ["Ho", 0.8173, 0.2461, 0.7423], ["O", 0.434, 0.2474, 0.7718], ["O", 0.1633, 0.8611, 0.9047], ["O", 0.377, 0.2031, 0.7125], ["Ho", 0.9949, 0.72, 0.8677], ["O", 0.3624, 0.6834, 0.8995], ["O", 0.8478, 0.1945, 0.9009], ["Ho", 0.3433, 0.5213, 0.9333], ["O", 0.8181, 0.5789, 0.8394], ["O", 0.1808, 0.388, 0.901], ["O", 0.8831, 0.8656, 0.7153], ["O", 0.3304, 0.6593, 0.6524], ["Ho", 0.967, 0.0381, 0.7485], ["Ho", 0.3478, 0.0538, 0.7473], ["Ho", 0.1719, 0.4961, 0.7394], ["O", 0.6712, 0.3404, 0.9575], ["O", 0.5141, 0.5109, 0.9589], ["Ho", 0.8336, 0.753, 0.8121], ["O", 0.6512, 0.8035, 0.652], ["Ho", 0.9904, 0.8275, 0.6772], ["Ho", 0.6911, 0.6993, 0.9316], ["O", 0.0687, 0.1875, 0.8414], ["O", 0.9849, 0.5108, 0.959], ["O", 0.7302, 0.0367, 0.8448], ["O", 0.1702, 0.3103, 0.6505], ["Ho", 0.4895, 0.6531, 0.6807], ["O", 0.3469, 0.1814, 0.9592], ["Ho", 0.3373, 0.827, 0.9332], ["Ho", 0.8819, 0.49, 0.804], ["Ho", 0.164, 0.5457, 0.8735], ["O", 0.9965, 0.4421, 0.772], ["O", 0.3301, 0.6723, 0.9609], ["Ho", 0.7032, 0.9917, 0.7976], ["O", 0.3871, 0.1813, 0.6509], ["O", 0.043, 0.7237, 0.8035], ["O", 0.7109, 0.873, 0.8986], ["Ho", 0.1783, 0.0348, 0.9326], ["O", 0.813, 0.6259, 0.7695], ["O", 0.9055, 0.1611, 0.7791], ["O", 0.9925, 0.5438, 0.8991], ["O", 0.8255, 0.1489, 0.6543], ["Ho", 0.0258, 0.2158, 0.9326], ["O", 0.4839, 0.4875, 0.6527], ["O", 0.257, 0.4789, 0.8391], ["O", 0.5209, 0.6919, 0.7684], ["O", 0.4762, 0.9706, 0.6543], ["Ho", 0.6926, 0.708, 0.7415], ["O", 0.6975, 0.2864, 0.8176], ["Ho", 0.9918, 0.684, 0.9356], ["O", 0.707, 0.2929, 0.7048], ["O", 0.6679, 0.8477, 0.959], ["Ho", 0.4884, 0.2403, 0.8146], ["Ho", 0.078, 0.3321, 0.8084], ["O", 0.9718, 0.9886, 0.6546], ["Ho", 0.9066, 0.0177, 0.8687], ["O", 0.1738, 0.8485, 0.96], ["Ho", 0.5117, 0.1422, 0.6834], ["Ho", 0.8324, 0.3606, 0.928], ["Ho", 0.3381, 0.9914, 0.875], ["Ho", 0.3311, 0.3095, 0.6759], ["O", 0.2726, 0.8223, 0.7634], ["O", 0.4999, 0.9677, 0.8954], ["O", 0.8311, 0.673, 0.9009], ["Ho", 0.2491, 0.2877, 0.8694], ["O", 0.0742, 0.1033, 0.8999], ["O", 0.8356, 0.6891, 0.9613], ["O", 0.1608, 0.8434, 0.6517], ["O", 0.0162, 0.0381, 0.9586], ["Ho", 0.2862, 0.7926, 0.6789], ["Ho", 0.542, 0.8213, 0.8677], ["Ho", 0.4397, 0.5878, 0.8112], ["O", 0.5333, 0.5301, 0.7157], ["O", 0.4535, 0.3809, 0.8402], ["Ho", 0.5074, 0.3259, 0.9299], ["O", 0.6108, 0.0491, 0.7624], ["O", 0.9797, 0.4581, 0.6537], ["Ho", 0.2722, 0.8195, 0.812], ["O", 0.1875, 0.3558, 0.9607], ["O", 0.8922, 0.1348, 0.7156], ["O", 0.3613, 0.0299, 0.8283], ["O", 0.2099, 0.758, 0.8566], ["Ho", 0.4706, 0.8359, 0.7421], ["O", 0.1277, 0.9787, 0.7535], ["Ho", 0.3829, 0.3713, 0.7434], ["O", 0.4575, 0.7951, 0.8207], ["O", 0.2617, 0.4243, 0.7764], ["O", 0.9733, 0.4136, 0.8386], ["Ho", 0.7774, 0.2546, 0.8598]]}, "definitions": "The barrier for holes is the channel's valence edge less the insulator's, and that for electrons is the insulator's conduction edge less the channel's. By our own rule, the glass's valence edge passes over one filled level for every 20 anions, which in oxides usually puts it 0.2 to 0.7 eV under the highest, and with nitrogen can put it further. Its conduction edge passes over up to as many empty levels that are spread over fewer than ten atoms.", "run_times": ["r²SCAN and HSE06 on the channel's crystal in our DFT code (4 atoms): 11 s on 16 vCPUs (Intel Xeon).", "melt, quench and vibrations of the glass with PET-MAD, 6 runs (95 atoms): 888 to 1,069 s each on 4 vCPUs (Intel Xeon).", "r²SCAN relaxation of the glass in our DFT code, 6 runs (95 atoms): 86 to 418 s each on 16 vCPUs (AMD EPYC).", "levels of the glass in our DFT code, once with HSE06 and twice with dielectric-dependent PBE0, 6 runs (95 atoms): 182 to 625 s each on 16 vCPUs (AMD EPYC, Intel Xeon).", "melt and quench of the insulator on the channel with PET-MAD, 10 runs (277 atoms): 748 to 1,591 s each on 16 vCPUs (AMD EPYC, Intel Xeon).", "r²SCAN relaxation of the stack in our DFT code, 10 runs (367 atoms): 427 to 1,681 s each on 16 vCPUs (Intel Xeon)."]}